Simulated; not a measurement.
{"formula": "LiBaAs", "space_group": "P-6m2", "property": "point defect", "of": {"defect": "Mg on Li's site"}, "method": {"name": "r²SCAN+rVV10 supercell at one k-point, searched from several starting structures in PBEsol, corrected for its size, and set against HSE06's band edges", "program": "VASP 6.6.1, with our DFT code for the band edges and the permittivity, and pydefect 0.10.1 for the correction"}, "notes": ["Charges from +1 to −1 were calculated, in a supercell of 48 atoms whose images lie 11.9 Å apart. There, at one mean-value k-point, away from Γ, VASP relaxed ten defect structures with PBEsol, and then, with r²SCAN+rVV10, the best at each charge that the defect held. A relaxation stops, often at its first step in the second functional, once it is predicted to gain under 4 meV more in the first or 8 meV in the second, and that gain is counted. One that runs out of steps may have up to 50 meV left. The size correction (after Kumagai and Oba) uses a static permittivity of 14 to 31 by axis.", "Only the nearest neighbours are listed, so longer bonds may be left out.", "The remaining notes are on the crystal's structure and ground state.", "A real form can lie above another if it is made at high pressure or temperature. DFT can also misrank two forms, as r²SCAN puts rutile above anatase, and hcp Co above bcc."], "caution": "The crystal's structure or ground state is in some doubt; see the notes after the results.", "values": {"host_band_gap_eV": 1.22, "stable_charges": [1, 0], "transition_levels": [{"charges": "+1/0", "above_valence_band_eV": 0.95, "below_conduction_band_eV": 0.27}], "formation_energy_with_fermi_level_at_valence_band_top_eV": {"+1": -0.6, "0": 0.35, "-1": 2.15}, "formation_energy_with_fermi_level_in_mid_gap_eV": 0.01, "growth_for_these_energies": {"favours_the_defect": "most", "chemical_potentials_from_elements_at_0_K_eV": {"Mg": -0.02, "Li": -0.26}, "in_equilibrium_with": ["solid Li₄BaAs₂ from OQMD", "solid Ba₂Mg₁₇ from the Materials Project", "solid Ba₂MgAs₂ (structure by analogy)"]}, "unpaired_electrons": {"+1": 0, "0": 1}, "capture_of_a_carrier": {"charge_before": 0, "captures": "hole", "zero_phonon_line_eV": 0.95, "relaxation_energy_eV": 0.38, "mean_phonon_energy_meV": 28, "huang_rhys_factor": 13.3, "classical_barrier_to_nonradiative_capture_eV": 0.22, "emission_peak_if_radiative_eV": 0.57, "emission_width_at_300_K_eV": 0.35}}, "structure": {"cell": {"a": 4.506, "c": 4.571}, "sites": [["Li", "1a", 0, 0, 0], ["Ba", "1d", "1/3", "2/3", 0.5], ["As", "1e", "2/3", "1/3", 0]], "relaxed_in": "r²SCAN+rVV10", "starting_structure": "a calculated one from the Materials Project"}, "ground_state": {"method": "r²SCAN+rVV10", "program": "our DFT code", "energy_above_hull_meV_per_atom": 44, "magnetic_order": "none"}, "notes_on_the_results": {"notes": ["Aligned by the mean electrostatic potential, HSE06's valence-band top lies 0.24 eV below r²SCAN+rVV10's, and its conduction-band bottom 0.09 eV above r²SCAN+rVV10's, whose gap is 0.89 eV with the supercell's settings. Unless it is said below, a deep level stays put while those edges move, so its depth changes by that edge's shift.", "At a charge of +1, it has 3 As at 2.59 Å, where Li had 3 As at 2.60 Å. At a charge of 0, with one unpaired electron and 71% of the atoms' spin on three Ba and one Mg, it has 3 As at 2.63 Å, where Li had 3 As at 2.60 Å.", "At a charge of 0 the defect can capture a hole from the valence-band top, which frees 0.95 eV. The atoms then move, by 2.2 amu^½ Å in mass-weighted distance, and give 0.38 eV to phonons, so the emission peaks at 0.57 eV. Of that relaxation, 0.12 eV is the correction for the cell's size, mostly for the ions' polarisation beyond it. The motion and its forces are only those within the cell. By the forces that set off that motion, the phonons' mean energy is 28 meV, and so the Huang–Rhys factor is 13. That makes the band 0.24 eV wide at half its height in the cold, and 0.35 eV at 300 K. The two states' parabolas cross 0.22 eV up, which is the classical barrier to capture without light. Any error in HSE06's gap passes into these energies. Stiff modes rule the phonons' mean energy, so the Huang–Rhys factor is a lower bound. In our tests in GaN, this method's emission peaks were 0.15 to 0.9 eV too low.", "With the Fermi level less than 0.60 eV above the valence-band top its energy is below zero, so it would form until it had pushed the Fermi level back.", "The remaining notes are on the crystal's structure and ground state.", "The crystal lies 44 meV per atom above another structure of this formula, one built by analogy with a form of LiBaP, in space group P6_3/mmc.", "At its size, the gap in r²SCAN+rVV10 is typically 20 to 40% too narrow, by our tests, and can be under half the real one."], "on_the_method": {"known_error": "Twenty donors' levels were 0.15 eV from measured ones on average, but the seven deeper than 0.1 eV were 0.4 off and the worst 1.4; formation energies were 0.5 eV off for Schottky and Frenkel pairs, nearly all in halides, and a like calculation of neutral oxygen vacancies was 0.8 eV off."}}, "run_times": {"this_property": ["Our DFT code, r²SCAN single point, 2 runs (3 atoms): 7 s (5×5×5 k-mesh) and 7 s (8×8×8 k-mesh) on 4 vCPUs (AMD EPYC).", "Our DFT code, r²SCAN single point with band energies, 2 runs (3 atoms, 7×7×7 k-mesh): 7 s (bands at 3 k-points) and 11 s (bands at 133 k-points) on 4 vCPUs (AMD EPYC).", "Our DFT code, HSE06 single point with band energies (3 atoms, 6×6×6 k-mesh, bands at 1 k-point): 21 s on 16 vCPUs (AMD EPYC).", "Our DFT code, r²SCAN single point with band energies (3 atoms, 7×7×7 k-mesh, bands at 4 k-points): 8 s on 4 vCPUs (Intel Xeon).", "Our DFT code, r²SCAN DFPT Γ-point phonons, permittivity and Born charges with their ground state (3 atoms, 7×7×7 k-mesh, further k-points of its own for the field's response): 59 s on 4 vCPUs (Intel Xeon).", "pydefect, finite-size charge corrections, 11 runs: 2 s each on 4 vCPUs (AMD EPYC), summing to 22 s.", "Its runs, timed or not, include those on the perfect crystal, and any on an element, but not those behind its hull of competing phases."]}}